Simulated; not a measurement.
{"formula": "AgInCr4Se8", "space_group": "F-43m", "property": "magnetocrystalline anisotropy and orbital moments", "method": {"name": "r²SCAN with spin–orbit coupling, by second variation with a local stand-in for r²SCAN's exchange–correlation kernel in the spins' response", "program": "dft", "known_error": "We haven't tested its orbital moments against measurements."}, "notes": ["The crystal and its order are cubic, so to second order in the coupling no direction is favoured. The fourth-order constant that is left isn't calculated.", "Orbital moments are means over a site's atoms, within atomic spheres, in second variation, and positive where parallel to the atom's spin.", "The finest k-mesh has 64 points, with 173 empty bands and a smearing of 0.05 eV.", "An element's sites are numbered as they come in the structure.", "The remaining notes are on the crystal's structure and ground state.", "r²SCAN can choose the wrong magnetic order, or give one to a crystal that really has none."], "caution": "The crystal's structure or ground state is in some doubt; see the notes after the results.", "values": {"anisotropy_constant_MJ_per_m3": null, "spin_magnetisation_T": 0.45, "orbital_moments_μB": {"spins along a": {"Ag": 0.004, "Cr": -0.005, "Se2": 0.004}}}, "structure": {"cell": {"a": 10.78}, "sites": [["Ag", "4a", 0, 0, 0], ["In", "4c", 0.25, 0.25, 0.25], ["Cr", "16e", 0.6292, 0.6292, 0.6292], ["Se", "16e", 0.389, 0.389, 0.389], ["Se", "16e", 0.8613, 0.8613, 0.8613]], "relaxed_in": "r²SCAN", "starting_structure": "a calculated one from the Materials Project"}, "ground_state": {"method": "r²SCAN", "program": "dft", "energy_above_hull_meV_per_atom": 0, "magnetic_order": "ferromagnetic"}, "notes_on_the_results": {"notes": ["Spin–orbit coupling is added to the collinear state by second variation. In r²SCAN the spin moments within atomic spheres are Ag −0.04, Cr 2.94, Se1 −0.07, Se2 −0.14 μB. Without spin–orbit coupling, and on a rough k-mesh, the gap is about 0.3 eV.", "The remaining notes are on the crystal's structure and ground state.", "The gap depends on the magnetic order: on the k-points of the final runs in r²SCAN, an order with opposed spins at +6.9 meV per Cr has a gap about 0.5 eV wider than the given order's.", "Without a U, the gap in r²SCAN of a compound with moments on an open d shell can be several times too narrow."]}, "run_times": {"this_property": ["r²SCAN single point with force-theorem magnetic anisotropy (14 atoms, 4×4×4 k-mesh, spin-polarised): 72 s on 4 vCPUs (AMD EPYC)."]}}